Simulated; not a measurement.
{"formula": "MnIn2Zr2Se6", "space_group": "C2/m", "property": "magnetic ground state among collinear orders", "method": {"name": "r²SCAN+rVV10", "program": "dft", "known_error": "On insulators without a U in our tests, it told rightly whether a magnet has a net moment or is an antiferromagnet in 124 of 135, missed measured ordered moments by 0.4 μB on average, and gave an order to 9 of 22 that really have none. Its competing phases and elements may have used any of our builds. Put on one zero, their energies agreed within 0.13 meV per atom in nine of ten, but about one magnetic run in fifty ended in another state."}, "notes": ["The moments are spins alone, and a site's is that within a sphere whose radius is about 0.4 of its atom's shortest bond."], "caution": "Some of these results are doubtful; see the notes after them.", "values": {"magnetic_order": "antiferromagnetic", "kind_of_order_is_decided_in_this_method": true, "net_moment_μB_per_formula_unit": 0.0, "site_moments_μB": {"Mn": [4.37, -4.37]}, "list_of_orders": [{"order": "the ground state's order (spins opposed in 2/3 of the Mn–Mn pairs at 6.64 Å and all at 7.88 Å)", "energy_meV_per_magnetic_atom": -2.1}, {"order": "spins opposed in 2/3 of the Mn–Mn pairs at 6.64 Å and none at 7.88 Å", "energy_meV_per_magnetic_atom": -1.3}, {"order": "spins opposed in none of the Mn–Mn pairs at 6.64 Å and all at 7.88 Å", "energy_meV_per_magnetic_atom": -1.2}, {"order": "parallel spins", "energy_meV_per_magnetic_atom": 0}]}, "structure": {"cell": {"a": 6.644, "b": 11.487, "c": 7.88, "beta": 106.2}, "sites": [["Mn", "2a", 0, 0, 0], ["In", "4h", 0, 0.1661, 0.5], ["Zr", "4g", 0, 0.3326, 0], ["Se", "4i", 0.267, 0, 0.7969], ["Se", "8j", 0.2379, 0.1681, 0.2067]], "relaxed_in": "r²SCAN+rVV10", "starting_structure": "a calculated one from the Alexandria database"}, "ground_state": {"method": "r²SCAN+rVV10", "program": "dft", "energy_above_hull_meV_per_atom": 49}, "notes_on_the_results": {"notes": ["By their coarse meshes of k-points, the list's energies can be several meV off.", "Spins are opposed in 2/3 of the Mn–Mn pairs at 6.64 Å and in all at 7.88 Å. The spins form alternating (1 1 −1) layers, 5.1 Å apart. With its spins parallel, the net moment is 5.00 μB per formula unit, which counts the spin outside the spheres too.", "This is the lowest state found from six collinear starts. The list's distances and energies, per Mn, are from rougher runs with fewer k-points, on the structure relaxed from parallel spins. With the two compared states relaxed and with the full k-points, this state lies 2.0 meV per Mn below parallel spins.", "Calculated moments can open a gap as narrow as this crystal's in one that is really a metal, as r²SCAN's do in TaSe₂, though a real gap may also be wider."]}}